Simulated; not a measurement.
{"formula": "TiNb6Au", "space_group": "Amm2", "property": "electric field gradients and quadrupole couplings", "method": {"name": "r²SCAN", "program": "dft", "known_error": "These runs use's own PAW data, which differ from the ground state's."}, "notes": ["The gradients are for atoms at rest. Vzz is the tensor's principal value of largest size. A coupling is the size of eQVzz/h, for the isotope's tabulated quadrupole moment Q (Stone, IAEA, INDC(NDS)-0833, 2021). A site's number counts its element's sites in the structure's order.", "Spin–orbit coupling is left out, which can move the gradients at and beside Au. In our tests it moved some heavy elements' by next to nothing, and Bi's in Bi₂Se₃ by over half."], "values": {"sites": {"Ti": {"Vzz_1e21_V_per_m2": -0.75, "asymmetry": 0.66, "isotope": "49Ti", "quadrupole_coupling_size_MHz": 4.5, "highest_NQR_line_MHz": 0.919}, "Nb1": {"Vzz_1e21_V_per_m2": 1.71, "asymmetry": 0.2, "isotope": "93Nb", "quadrupole_coupling_size_MHz": 13.2, "highest_NQR_line_MHz": 2.2}, "Nb2": {"Vzz_1e21_V_per_m2": -0.84, "asymmetry": 0.57, "isotope": "93Nb", "quadrupole_coupling_size_MHz": 6.48, "highest_NQR_line_MHz": 1.05}, "Nb3": {"Vzz_1e21_V_per_m2": 1.51, "asymmetry": 0.42, "isotope": "93Nb", "quadrupole_coupling_size_MHz": 11.7, "highest_NQR_line_MHz": 1.92}, "Nb4": {"Vzz_1e21_V_per_m2": 11.9, "asymmetry": 0.11, "isotope": "93Nb", "quadrupole_coupling_size_MHz": 92.2, "highest_NQR_line_MHz": 15.4}, "Au": {"Vzz_1e21_V_per_m2": 25.8, "asymmetry": 0.05, "Vzz_axis": "along a", "isotope": "197Au", "quadrupole_coupling_size_MHz": 341, "highest_NQR_line_MHz": 171}}}, "structure": {"cell": {"a": 3.343, "b": 9.213, "c": 9.19}, "sites": [["Ti", "2a", 0, 0, 0], ["Nb", "2a", 0, 0, 0.492], ["Nb", "2b", 0.5, 0, 0.242], ["Nb", "4d", 0, 0.2433, 0.2478], ["Nb", "4e", 0.5, 0.2473, 0.4968], ["Au", "2b", 0.5, 0, 0.7522]], "relaxed_in": "r²SCAN", "starting_structure": "a calculated one from the Alexandria database"}, "ground_state": {"method": "r²SCAN", "program": "dft", "energy_above_hull_meV_per_atom": 25, "magnetic_order": "none"}, "notes_on_the_results": {"notes": ["By Löwdin's projections in the DFT code, Au's d orbitals hold 9.47 electrons, and dxy + dx²−y² − (dxz + dyz)/2 − dz² is −0.04, with z along the axis of Vzz. These counts move charge from anions to cations, so they compare only between sites with like neighbours, and to about 0.03 electron. A positive imbalance makes Vzz more positive, but uneven p orbitals, which aren't counted, often outweigh it.", "The gradient at Au is less sure than the known error says. Those of linear gold(I) were 11 to 38% too small, and those of square-planar gold(III) up to 1.9 mm/s off, most of all where the measured one is near zero.", "At Ti, Nb1, Nb2, Nb3 and Nb4, a coarser mesh of k-points may change the gradient by up to a quarter, or by 0.04 × 10²¹ V/m² where it is small."]}, "run_times": {"this_property": ["r²SCAN single point with electric field gradients (8 atoms, 2,754 k-points): 1.7 min on 4 vCPUs (Intel Xeon).", "r²SCAN single point with electric field gradients on a coarser k-mesh as a check (8 atoms, 1,300 k-points): 2.0 min on 4 vCPUs (Intel Xeon).", "r²SCAN single point (8 atoms, 640 k-points): 37 s on 4 vCPUs (AMD EPYC).", "Together these used 18 vCPU-minutes."]}}